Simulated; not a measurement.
{"material": "In₀.₂₅Al₀.₇₅N/Al₀.₃₁₂₅Ga₀.₆₈₇₅N on GaN(10−10)", "family": "junctions of wurtzite nitrides and oxides", "design": {"substrate": "GaN", "face": "10-10", "first": "In0.25Al0.75N", "second": "Al0.3125Ga0.6875N"}, "junction": "In₀.₂₅Al₀.₇₅N/Al₀.₃₁₂₅Ga₀.₆₈₇₅N on GaN(10−10)", "substrate": "GaN", "face": "10-10", "method": "VASP 6.6.1, with our DFT code for larger cells. Each layer is strained to the substrate's lattice and relaxed in r²SCAN+rVV10. Its band edges are HSE06's, plus the shift that spin–orbit coupling gives the valence edge in r²SCAN. A superlattice of the two, relaxed in r²SCAN, lines them up. An alloy's conduction edge is the centre of its lowest unfolded valley. For the first layer, our DFT code then relaxed the small cell and several random ones of 256 atoms in r²SCAN+rVV10, under the same strain, and calculated their levels in HSE06. The random cells' mean edges take the place of the small cell's. They are lined up with that cell by the mean potential at their atoms. The two programs' energies are matched at the small cell's highest filled and lowest empty levels, and our DFT code's unfolded weights are scaled to match VASP's in the small cell. The superlattice, the spin–orbit shift and the structures that are shown are the small cell's.", "check_against_measurements": {"summary": "Against ten measured wurtzite junctions, all with GaN or ZnO as one side, changes in the barrier for holes were worse than predicting none. That comes from ScAlN on GaN, which missed a second-hand value (Jin et al., 2020, as quoted by Lonergan et al., 2026) by 0.79 eV. Our DFT code gives the same barrier within 0.01, and the cause is unchecked. Scandium was left out of these rules after that was seen. The other nine missed by 0.07 on average, where their measured barriers average only 0.11 and none is over 0.25, so they miss the bar too. Of four barriers for electrons, two came out at about half the measured value, and one at over twice it. Larger barriers are unchecked, and the gaps weren't scored.", "properties": {"barrier for electrons": {"bar": "missed, with only four measured junctions against the six needed, which were 0.18 eV off on barriers that average 0.33", "least_change_taken_as_resolved": "0.35 eV"}, "barrier for holes": {"bar": "missed, with an error in a change of 0.25 eV, or 0.09 without one junction with scandium, where predicting no change has 0.17 and the bar is half of that", "least_change_taken_as_resolved": "0.35 eV"}}, "failed": {"barrier for holes, counting one junction with scandium, which was then left out of the family": "an error in a change of 0.25 eV, against a bar of 0.09 and 0.17 for predicting no change"}}, "limits": "The atoms are at rest and the interfaces abrupt. Each layer is taken as coherent and uniform, whether or not it could be grown so. This method's gaps are mostly too small, by up to about 0.3 eV in cubic III–V compounds, 0.5 in cubic II–VI ones and 0.9 in ZnO, so it can close a narrow gap that is really open. In the first layer, the small cell lines indium up in a chain, which tends to lift and split its top valence levels. That is why the edges are from larger cells. The splitting and the structures that are shown, the superlattice's too, have the chain, and aren't the random alloy's. The random cells' standard errors are only from the scatter between them, and their edges aren't known to have converged with their size. In the first layer, the highest level of some random cells is a tail state with little of Γ's weight, and their band itself lies lower. The alloy of the second layer has only its small cell. An alloy's small cell can split its top valence bands without any strain, which lifts its valence edge. The small cell also mixes the valleys, so the conduction edge can lie 0.3 eV or more above the cell's lowest level, and is then uncertain by about 0.1. The check against measurements was made without the larger cells, so it doesn't test that step.", "definition": "A barrier is the step in energy that a carrier meets in passing from the first layer into the second, as the mean of the superlattice's two interfaces. For electrons it is the second layer's conduction edge less the first's, and for holes the first layer's valence edge less the second's.", "barriers_eV": {"HSE06": {"electrons": 0.3, "holes": -0.129}, "HSE06 with spin–orbit coupling": {"electrons": 0.3, "holes": -0.131}}, "alignment_as_calculated": "of type II, with electrons in the first layer and holes in the second, whose edges lie 3.40 eV apart, though its smaller barrier is near enough to zero for the method's error to change the type", "first_layer": {"material": "In0.25Al0.75N", "cell": "one special quasirandom structure of 32 atoms, and 12 random cells of 256 for its edges", "unstrained_a_by_Vegards_law_A": 3.212, "mean_strain_in_plane_percent": -0.22, "strain_along_growth_axis_percent": 0.11, "mean_tensile_stress_in_plane_GPa": -1.5, "mean_bond_lengths_A": {"Al–N": 1.909, "In–N": 2.104}, "band_gap_eV": {"HSE06": 3.524, "HSE06 with spin–orbit coupling": 3.526}, "standard_errors_of_the_random_cells_mean_eV": {"valence_edge": 0.024, "conduction_edge": 0.007, "gap": 0.029}, "small_cells_HSE06_valleys_above_its_own_conduction_edge_eV": {"Γ": [0.0], "U": [1.83, 1.85, 1.82], "K": [2.3], "M": [2.63, 2.68, 2.6]}, "small_cells_r2SCAN_splitting_of_top_two_valence_bands_by_strain_and_its_low_symmetry_eV": 0.161, "small_cells_own_highest_level_above_the_valence_edge_eV": 0.029, "structure_before_relaxing": {"cell_A": [[10.362, 0.0, 0.0], [0.0, 6.364, 0.0], [0.0, -3.182, 5.571]], "symbols": ["In", "N", "Al", "N", "Al", "N", "In", "N", "Al", "N", "Al", "N", "Al", "N", "Al", "N", "Al", "N", "Al", "N", "Al", "N", "Al", "N", "In", "N", "Al", "N", "In", "N", "Al", "N"], "positions_A": [[1.295, 0.0, 1.857], [3.238, 0.0, 1.857], [3.886, 1.591, 0.928], [0.648, 1.591, 0.928], [1.295, -1.591, 4.642], [3.238, -1.591, 4.642], [3.886, 0.0, 3.714], [0.648, 0.0, 3.714], [1.295, 3.182, 1.857], [3.238, 3.182, 1.857], [3.886, 4.773, 0.928], [0.648, 4.773, 0.928], [1.295, 1.591, 4.642], [3.238, 1.591, 4.642], [3.886, 3.182, 3.714], [0.648, 3.182, 3.714], [6.476, 0.0, 1.857], [8.419, 0.0, 1.857], [9.067, 1.591, 0.928], [5.829, 1.591, 0.928], [6.476, -1.591, 4.642], [8.419, -1.591, 4.642], [9.067, 0.0, 3.714], [5.829, 0.0, 3.714], [6.476, 3.182, 1.857], [8.419, 3.182, 1.857], [9.067, 4.773, 0.928], [5.829, 4.773, 0.928], [6.476, 1.591, 4.642], [8.419, 1.591, 4.642], [9.067, 3.182, 3.714], [5.829, 3.182, 3.714]]}, "structure_after_relaxing": {"cell_A": [[10.362, 0.0, 0.0], [0.0, 6.364, 0.0], [0.0, -3.182, 5.57]], "symbols": ["In", "N", "Al", "N", "Al", "N", "In", "N", "Al", "N", "Al", "N", "Al", "N", "Al", "N", "Al", "N", "Al", "N", "Al", "N", "Al", "N", "In", "N", "Al", "N", "In", "N", "Al", "N"], "positions_A": [[1.255, 0.014, 1.86], [3.345, 0.016, 1.731], [3.875, 1.579, 0.898], [0.574, 1.717, 0.847], [1.238, -1.595, 4.665], [3.118, -1.695, 4.738], [3.915, -0.019, 3.738], [0.593, -0.018, 3.856], [1.275, 3.171, 1.835], [3.229, 3.169, 1.852], [3.824, 4.784, 0.921], [0.631, 4.644, 0.866], [1.231, 1.583, 4.659], [3.141, 1.693, 4.72], [3.747, 3.198, 3.743], [0.698, 3.186, 3.698], [6.502, -0.002, 1.817], [8.469, -0.012, 1.832], [9.065, 1.594, 0.904], [5.807, 1.482, 0.833], [6.501, -1.614, 4.639], [8.436, -1.631, 4.639], [9.054, -0.028, 3.72], [6.047, -0.114, 3.628], [6.462, 3.19, 1.885], [8.602, 3.18, 1.874], [9.128, 4.754, 0.923], [5.699, 4.904, 0.992], [6.528, 1.65, 4.654], [8.653, 1.604, 4.641], [9.16, 3.189, 3.708], [5.63, 3.338, 3.799]]}}, "second_layer": {"material": "Al0.3125Ga0.6875N", "cell": "one special quasirandom structure of 32 atoms", "unstrained_a_by_Vegards_law_A": 3.157, "mean_strain_in_plane_percent": 1.04, "strain_along_growth_axis_percent": -0.64, "mean_tensile_stress_in_plane_GPa": 4.1, "mean_bond_lengths_A": {"Al–N": 1.904, "Ga–N": 1.953}, "band_gap_eV": {"HSE06": 3.695, "HSE06 with spin–orbit coupling": 3.695}, "HSE06_valleys_above_conduction_edge_eV": {"Γ": [0.0], "U": [1.8, 1.75, 1.8], "K": [2.44], "M": [2.83, 2.61, 2.84]}, "r2SCAN_splitting_of_top_two_valence_bands_by_strain_and_the_cells_low_symmetry_eV": 0.086, "structure_before_relaxing": {"cell_A": [[10.362, 0.0, 0.0], [0.0, 6.364, 0.0], [0.0, -3.182, 5.434]], "symbols": ["Al", "N", "Ga", "N", "Al", "N", "Ga", "N", "Ga", "N", "Al", "N", "Al", "N", "Ga", "N", "Al", "N", "Ga", "N", "Ga", "N", "Ga", "N", "Ga", "N", "Ga", "N", "Ga", "N", "Ga", "N"], "positions_A": [[1.295, 0.0, 1.811], [3.238, 0.0, 1.811], [3.886, 1.591, 0.906], [0.648, 1.591, 0.906], [1.295, -1.591, 4.529], [3.238, -1.591, 4.529], [3.886, 0.0, 3.623], [0.648, 0.0, 3.623], [1.295, 3.182, 1.811], [3.238, 3.182, 1.811], [3.886, 4.773, 0.906], [0.648, 4.773, 0.906], [1.295, 1.591, 4.529], [3.238, 1.591, 4.529], [3.886, 3.182, 3.623], [0.648, 3.182, 3.623], [6.476, 0.0, 1.811], [8.419, 0.0, 1.811], [9.067, 1.591, 0.906], [5.829, 1.591, 0.906], [6.476, -1.591, 4.529], [8.419, -1.591, 4.529], [9.067, 0.0, 3.623], [5.829, 0.0, 3.623], [6.476, 3.182, 1.811], [8.419, 3.182, 1.811], [9.067, 4.773, 0.906], [5.829, 4.773, 0.906], [6.476, 1.591, 4.529], [8.419, 1.591, 4.529], [9.067, 3.182, 3.623], [5.829, 3.182, 3.623]]}, "structure_after_relaxing": {"cell_A": [[10.362, 0.0, 0.0], [0.0, 6.364, 0.0], [0.0, -3.182, 5.433]], "symbols": ["Al", "N", "Ga", "N", "Al", "N", "Ga", "N", "Ga", "N", "Al", "N", "Al", "N", "Ga", "N", "Al", "N", "Ga", "N", "Ga", "N", "Ga", "N", "Ga", "N", "Ga", "N", "Ga", "N", "Ga", "N"], "positions_A": [[1.3, -0.003, 1.809], [3.203, -0.036, 1.783], [3.875, 1.582, 0.907], [0.686, 1.553, 0.897], [1.288, -1.59, 4.527], [3.187, -1.589, 4.523], [3.864, -0.0, 3.622], [0.709, 0.002, 3.626], [1.303, 3.185, 1.804], [3.266, 3.216, 1.78], [3.87, 4.782, 0.904], [0.681, 4.812, 0.893], [1.299, 1.589, 4.53], [3.208, 1.588, 4.562], [3.865, 3.181, 3.63], [0.697, 3.179, 3.667], [6.457, -0.006, 1.809], [8.367, -0.003, 1.806], [9.075, 1.581, 0.913], [5.842, 1.555, 0.932], [6.475, -1.588, 4.526], [8.436, -1.589, 4.518], [9.088, 0.001, 3.616], [5.833, 0.0, 3.592], [6.462, 3.19, 1.804], [8.431, 3.184, 1.802], [9.077, 4.783, 0.91], [5.784, 4.812, 0.931], [6.465, 1.589, 4.532], [8.426, 1.589, 4.52], [9.089, 3.18, 3.625], [5.821, 3.183, 3.632]]}}, "superlattice_before_relaxing": {"cell_A": [[10.362, 0.0, 0.0], [0.0, 6.364, 0.0], [0.0, 0.0, 22.006]], "symbols": ["In", "N", "Al", "N", "Al", "N", "In", "N", "Al", "N", "Al", "N", "Al", "N", "Al", "N", "Al", "N", "Al", "N", "Al", "N", "Al", "N", "In", "N", "Al", "N", "In", "N", "Al", "N", "In", "N", "Al", "N", "Al", "N", "In", "N", "Al", "N", "Al", "N", "Al", "N", "Al", "N", "Al", "N", "Al", "N", "Al", "N", "Al", "N", "In", "N", "Al", "N", "In", "N", "Al", "N", "Al", "N", "Ga", "N", "Al", "N", "Ga", "N", "Ga", "N", "Al", "N", "Al", "N", "Ga", "N", "Al", "N", "Ga", "N", "Ga", "N", "Ga", "N", "Ga", "N", "Ga", "N", "Ga", "N", "Ga", "N", "Al", "N", "Ga", "N", "Al", "N", "Ga", "N", "Ga", "N", "Al", "N", "Al", "N", "Ga", "N", "Al", "N", "Ga", "N", "Ga", "N", "Ga", "N", "Ga", "N", "Ga", "N", "Ga", "N", "Ga", "N"], "positions_A": [[1.255, 0.014, 1.86], [3.345, 0.016, 1.731], [3.875, 1.579, 0.898], [0.574, 1.717, 0.847], [1.238, 4.769, 4.665], [3.118, 4.669, 4.738], [3.915, 6.345, 3.738], [0.593, 6.346, 3.856], [1.275, 3.171, 1.835], [3.229, 3.169, 1.852], [3.824, 4.784, 0.921], [0.631, 4.644, 0.866], [1.231, 1.583, 4.659], [3.141, 1.693, 4.72], [3.747, 3.198, 3.743], [0.698, 3.186, 3.698], [6.502, 6.362, 1.817], [8.469, 6.352, 1.832], [9.065, 1.594, 0.904], [5.807, 1.482, 0.833], [6.501, 4.75, 4.639], [8.436, 4.733, 4.639], [9.054, 6.336, 3.72], [6.047, 6.25, 3.628], [6.462, 3.19, 1.885], [8.602, 3.18, 1.874], [9.128, 4.754, 0.923], [5.699, 4.904, 0.992], [6.528, 1.65, 4.654], [8.653, 1.604, 4.641], [9.16, 3.189, 3.708], [5.63, 3.338, 3.799], [1.255, 3.196, 7.43], [3.345, 3.198, 7.3], [3.875, 4.761, 6.468], [0.574, 4.899, 6.417], [1.238, 1.587, 10.234], [3.118, 1.487, 10.308], [3.915, 3.163, 9.307], [0.593, 3.164, 9.426], [1.275, 6.353, 7.404], [3.229, 6.351, 7.422], [3.824, 1.602, 6.491], [0.631, 1.462, 6.436], [1.231, 4.765, 10.228], [3.141, 4.875, 10.29], [3.747, 0.016, 9.313], [0.698, 0.004, 9.267], [6.502, 3.18, 7.386], [8.469, 3.17, 7.402], [9.065, 4.776, 6.474], [5.807, 4.664, 6.403], [6.501, 1.568, 10.209], [8.436, 1.551, 10.208], [9.054, 3.154, 9.289], [6.047, 3.068, 9.198], [6.462, 0.008, 7.455], [8.602, 6.362, 7.444], [9.128, 1.572, 6.493], [5.699, 1.722, 6.561], [6.528, 4.832, 10.224], [8.653, 4.786, 10.211], [9.16, 0.007, 9.278], [5.63, 0.156, 9.368], [1.3, 6.361, 12.949], [3.203, 6.328, 12.923], [3.875, 1.582, 12.046], [0.686, 1.553, 12.036], [1.288, 4.774, 15.666], [3.187, 4.775, 15.662], [3.864, 6.364, 14.761], [0.709, 0.002, 14.766], [1.303, 3.185, 12.944], [3.266, 3.216, 12.919], [3.87, 4.782, 12.044], [0.681, 4.812, 12.033], [1.299, 1.589, 15.669], [3.208, 1.588, 15.701], [3.865, 3.181, 14.77], [0.697, 3.179, 14.807], [6.457, 6.358, 12.948], [8.367, 6.361, 12.946], [9.075, 1.581, 12.052], [5.842, 1.555, 12.072], [6.475, 4.776, 15.665], [8.436, 4.775, 15.658], [9.088, 0.001, 14.755], [5.833, 0.0, 14.731], [6.462, 3.19, 12.943], [8.431, 3.184, 12.941], [9.077, 4.783, 12.049], [5.784, 4.812, 12.071], [6.465, 1.589, 15.672], [8.426, 1.589, 15.66], [9.089, 3.18, 14.765], [5.821, 3.183, 14.772], [1.3, 3.179, 18.382], [3.203, 3.146, 18.356], [3.875, 4.764, 17.48], [0.686, 4.735, 17.47], [1.288, 1.592, 21.1], [3.187, 1.593, 21.096], [3.864, 3.182, 20.195], [0.709, 3.184, 20.199], [1.303, 0.003, 18.377], [3.266, 0.034, 18.353], [3.87, 1.6, 17.477], [0.681, 1.63, 17.466], [1.299, 4.771, 21.102], [3.208, 4.77, 21.134], [3.865, 6.363, 20.203], [0.697, 6.361, 20.24], [6.457, 3.176, 18.381], [8.367, 3.179, 18.379], [9.075, 4.763, 17.485], [5.842, 4.737, 17.505], [6.475, 1.594, 21.099], [8.436, 1.593, 21.091], [9.088, 3.183, 20.189], [5.833, 3.182, 20.164], [6.462, 0.008, 18.377], [8.431, 0.002, 18.374], [9.077, 1.601, 17.483], [5.784, 1.63, 17.504], [6.465, 4.771, 21.105], [8.426, 4.771, 21.093], [9.089, 6.362, 20.198], [5.821, 0.001, 20.205]]}, "superlattice_after_relaxing": {"cell_A": [[10.362, 0.0, 0.0], [0.0, 6.364, 0.0], [0.0, 0.0, 22.006]], "symbols": ["In", "N", "Al", "N", "Al", "N", "In", "N", "Al", "N", "Al", "N", "Al", "N", "Al", "N", "Al", "N", "Al", "N", "Al", "N", "Al", "N", "In", "N", "Al", "N", "In", "N", "Al", "N", "In", "N", "Al", "N", "Al", "N", "In", "N", "Al", "N", "Al", "N", "Al", "N", "Al", "N", "Al", "N", "Al", "N", "Al", "N", "Al", "N", "In", "N", "Al", "N", "In", "N", "Al", "N", "Al", "N", "Ga", "N", "Al", "N", "Ga", "N", "Ga", "N", "Al", "N", "Al", "N", "Ga", "N", "Al", "N", "Ga", "N", "Ga", "N", "Ga", "N", "Ga", "N", "Ga", "N", "Ga", "N", "Ga", "N", "Al", "N", "Ga", "N", "Al", "N", "Ga", "N", "Ga", "N", "Al", "N", "Al", "N", "Ga", "N", "Al", "N", "Ga", "N", "Ga", "N", "Ga", "N", "Ga", "N", "Ga", "N", "Ga", "N", "Ga", "N"], "positions_A": [[1.256, -0.005, 1.829], [3.352, -0.003, 1.675], [3.881, 1.604, 0.908], [0.608, 1.736, 0.844], [1.257, 4.767, 4.664], [3.135, 4.671, 4.726], [3.916, 6.341, 3.699], [0.619, 6.345, 3.845], [1.288, 3.182, 1.842], [3.245, 3.184, 1.861], [3.878, 4.761, 0.889], [0.61, 4.623, 0.836], [1.251, 1.586, 4.653], [3.162, 1.689, 4.705], [3.77, 3.2, 3.74], [0.711, 3.189, 3.702], [6.524, 6.339, 1.787], [8.493, 6.357, 1.86], [9.095, 1.609, 0.966], [5.78, 1.467, 0.904], [6.515, 4.742, 4.632], [8.45, 4.736, 4.639], [9.074, 6.336, 3.728], [6.048, 6.221, 3.598], [6.479, 3.208, 1.852], [8.613, 3.181, 1.918], [9.098, 4.748, 0.957], [5.769, 4.9, 0.846], [6.531, 1.628, 4.628], [8.661, 1.599, 4.638], [9.172, 3.19, 3.728], [5.653, 3.333, 3.778], [1.258, 3.194, 7.458], [3.349, 3.197, 7.292], [3.886, 4.758, 6.455], [0.59, 4.891, 6.417], [1.237, 1.554, 10.24], [3.106, 1.474, 10.246], [3.915, 3.172, 9.306], [0.6, 3.169, 9.482], [1.289, 6.352, 7.39], [3.245, 6.347, 7.406], [3.838, 1.602, 6.48], [0.645, 1.469, 6.432], [1.245, 4.802, 10.241], [3.158, 4.894, 10.293], [3.762, 0.011, 9.288], [0.698, 0.002, 9.241], [6.51, 3.178, 7.378], [8.484, 3.17, 7.38], [9.077, 4.776, 6.46], [5.816, 4.663, 6.397], [6.507, 1.585, 10.204], [8.431, 1.548, 10.107], [9.057, 3.159, 9.254], [6.043, 3.078, 9.192], [6.468, 0.001, 7.468], [8.605, 6.362, 7.403], [9.137, 1.572, 6.476], [5.716, 1.713, 6.551], [6.517, 4.816, 10.277], [8.634, 4.795, 10.114], [9.162, 0.007, 9.219], [5.641, 0.147, 9.398], [1.287, 6.372, 12.974], [3.184, 6.349, 12.966], [3.867, 1.558, 12.032], [0.649, 1.529, 12.042], [1.272, 4.776, 15.667], [3.174, 4.774, 15.671], [3.853, 6.371, 14.788], [0.688, 0.005, 14.777], [1.287, 3.17, 12.932], [3.247, 3.2, 12.906], [3.812, 4.809, 12.075], [0.693, 4.829, 12.057], [1.282, 1.59, 15.674], [3.191, 1.594, 15.717], [3.844, 3.179, 14.769], [0.684, 3.179, 14.8], [6.431, 6.385, 12.976], [8.345, 6.356, 12.917], [9.046, 1.57, 11.99], [5.864, 1.57, 12.005], [6.463, 4.778, 15.665], [8.426, 4.774, 15.658], [9.069, 0.003, 14.745], [5.823, 0.022, 14.757], [6.442, 3.179, 12.97], [8.419, 3.186, 12.898], [9.109, 4.788, 12.017], [5.709, 4.817, 12.222], [6.458, 1.597, 15.696], [8.42, 1.592, 15.664], [9.076, 3.18, 14.746], [5.806, 3.174, 14.79], [1.293, 3.179, 18.367], [3.198, 3.146, 18.362], [3.867, 4.768, 17.491], [0.677, 4.739, 17.47], [1.286, 1.626, 21.096], [3.196, 1.61, 21.152], [3.861, 3.177, 20.197], [0.698, 3.179, 20.157], [1.292, 0.003, 18.392], [3.256, 0.038, 18.373], [3.859, 1.601, 17.489], [0.672, 1.626, 17.468], [1.284, 4.737, 21.088], [3.192, 4.754, 21.132], [3.853, 6.369, 20.232], [0.698, 6.365, 20.269], [6.45, 3.177, 18.388], [8.36, 3.179, 18.408], [9.067, 4.764, 17.501], [5.837, 4.737, 17.506], [6.471, 1.58, 21.099], [8.437, 1.599, 21.194], [9.081, 3.179, 20.229], [5.835, 3.178, 20.169], [6.459, 0.01, 18.37], [8.433, 0.003, 18.414], [9.072, 1.601, 17.5], [5.776, 1.634, 17.516], [6.475, 4.785, 21.07], [8.44, 4.764, 21.186], [9.085, 6.366, 20.259], [5.817, 0.006, 20.18]]}, "run_times": ["r²SCAN+rVV10 relaxation of the 32-atom cell in our DFT code (32 atoms): 21 s on 16 vCPUs (Intel Xeon).", "HSE06 levels of the 32-atom cell in our DFT code (32 atoms): 22 s on 16 vCPUs (AMD EPYC).", "r²SCAN+rVV10 relaxation of a random cell of 256 atoms in our DFT code, 12 runs (256 atoms): 92 to 314 s each on 32 vCPUs (AMD EPYC, Intel Xeon).", "HSE06 levels of a random cell of 256 atoms in our DFT code, 6 runs (256 atoms): 90 to 225 s each on 32 vCPUs (AMD EPYC, Intel Xeon).", "HSE06 levels of a random cell of 256 atoms in our DFT code, 6 runs (256 atoms): 13 to 20 s each on one H100."]}